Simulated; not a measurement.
{"series": "Wet etching by water, with 1 further water molecule: Si(SiH₃)–SiH₃, with OH or F on the centre", "what_changes": "the number of F groups on the centre", "about": "These values are gathered from the members' own records, and the series may have further members that aren't given here. A pair of members is compared in the methods that have both. The methods disagree on it if two put it in opposite orders, each by more than any stated margin, and it's otherwise too close to tell if one is within that margin. Signs are counted likewise. A percentage is null where the mean size is within the margin. Agreement between methods doesn't show that they're right.", "quantities": [{"quantity": "the free-energy barrier at 25 °C, in kJ/mol, as the largest rise from the separate reactants, their complex or an intermediate", "methods_and_checks": ["Each cluster is a free molecule, whose name gives the bond that breaks after a dash, or as atoms 1 and 2 of its SMILES, and one step's rate isn't a film's etch rate. The functionals' values are def2-TZVPD single points by PySCF 2.15.1, in SMD water unless another continuum is named, on B3LYP-D4's structures, which a learned potential proposed, and with B3LYP-D4's vibrations. Any CCSD(T) is Psi4 1.11's DLPNO, with MP2's correction to the basis limit and ωB97M-V's solvation. The separate reactants are the cluster alone, and the etchant with its waters, each at 1 mol/L but for water, which is pure. Every method's barrier is along the path whose top is the lowest found by ωB97M-V, though it may start from a minimum beside that path, and every method's highest free energy is on that same path, which needn't be the lowest by the other methods. These calculations missed their check against measurements. ωB97M-V's barriers are 13 kJ/mol (17%) off on average for molecules in water, and order 49 of 53 clearly different pairs rightly, but its differences are about as far off as the measured ones are large. Against films' etch rates it's 27 kJ/mol (30%) off for Si, Ge and their compounds, and 44 (54%) too low for metals' oxides. It orders only 24 of 35 clear pairs of films rightly, and wrongly makes nitride faster than silica in dilute HF, and Ge slower than Si in H₂O₂."], "members": [{"member": "Si(SiH₃)(OH)₂–SiH₃", "note": "Associative.", "ωB97M-V": 111.6, "PBE0-D3(BJ)": 110.9, "r²SCAN-D4": 106.7, "LC-ωPBE-D3(BJ)": 125.6, "CCSD(T)": 126.3, "ωB97M-V in C-PCM": 115.9}, {"member": "Si(SiH₃)F₂–SiH₃", "note": "Direct.", "ωB97M-V": 107.1, "PBE0-D3(BJ)": 108.3, "r²SCAN-D4": 101.9, "LC-ωPBE-D3(BJ)": 123.3, "CCSD(T)": 121.4, "ωB97M-V in C-PCM": 120.3}], "agreement": {"margin": 4.0, "all methods": {"on_each_member's_sign": {"agree": 2, "disagree": 0}, "on_each_pair's_order": {"agree": 0, "disagree": 1}}, "PBE0-D3(BJ) against ωB97M-V": {"on_each_member's_sign": {"agree": 2, "disagree": 0}, "on_each_pair's_order": {"agree": 0, "disagree": 0, "too_close_to_tell": 1}, "mean_difference": 0.25, "mean_absolute_difference_as_percent_of_the_mean_size": 0.9, "mean_absolute_difference_in_changes_between_members_as_percent_of_their_mean_size": 42.2}, "r²SCAN-D4 against ωB97M-V": {"on_each_member's_sign": {"agree": 2, "disagree": 0}, "on_each_pair's_order": {"agree": 1, "disagree": 0}, "mean_difference": -5.05, "mean_absolute_difference_as_percent_of_the_mean_size": 4.6, "mean_absolute_difference_in_changes_between_members_as_percent_of_their_mean_size": 6.7}, "LC-ωPBE-D3(BJ) against ωB97M-V": {"on_each_member's_sign": {"agree": 2, "disagree": 0}, "on_each_pair's_order": {"agree": 0, "disagree": 0, "too_close_to_tell": 1}, "mean_difference": 15.1, "mean_absolute_difference_as_percent_of_the_mean_size": 13.8, "mean_absolute_difference_in_changes_between_members_as_percent_of_their_mean_size": 48.9}, "CCSD(T) against ωB97M-V": {"on_each_member's_sign": {"agree": 2, "disagree": 0}, "on_each_pair's_order": {"agree": 1, "disagree": 0}, "mean_difference": 14.5, "mean_absolute_difference_as_percent_of_the_mean_size": 13.3, "mean_absolute_difference_in_changes_between_members_as_percent_of_their_mean_size": 8.9}, "ωB97M-V in C-PCM against ωB97M-V": {"on_each_member's_sign": {"agree": 2, "disagree": 0}, "on_each_pair's_order": {"agree": 0, "disagree": 1}, "mean_difference": 8.75, "mean_absolute_difference_as_percent_of_the_mean_size": 8.0, "mean_absolute_difference_in_changes_between_members_as_percent_of_their_mean_size": 197.8}}}, {"quantity": "the path's highest free energy above the separate reactants at 25 °C, in kJ/mol", "methods_and_checks": ["Each cluster is a free molecule, whose name gives the bond that breaks after a dash, or as atoms 1 and 2 of its SMILES, and one step's rate isn't a film's etch rate. The functionals' values are def2-TZVPD single points by PySCF 2.15.1, in SMD water unless another continuum is named, on B3LYP-D4's structures, which a learned potential proposed, and with B3LYP-D4's vibrations. Any CCSD(T) is Psi4 1.11's DLPNO, with MP2's correction to the basis limit and ωB97M-V's solvation. The separate reactants are the cluster alone, and the etchant with its waters, each at 1 mol/L but for water, which is pure. Every method's barrier is along the path whose top is the lowest found by ωB97M-V, though it may start from a minimum beside that path, and every method's highest free energy is on that same path, which needn't be the lowest by the other methods. These calculations missed their check against measurements. ωB97M-V's barriers are 13 kJ/mol (17%) off on average for molecules in water, and order 49 of 53 clearly different pairs rightly, but its differences are about as far off as the measured ones are large. Against films' etch rates it's 27 kJ/mol (30%) off for Si, Ge and their compounds, and 44 (54%) too low for metals' oxides. It orders only 24 of 35 clear pairs of films rightly, and wrongly makes nitride faster than silica in dilute HF, and Ge slower than Si in H₂O₂."], "members": [{"member": "Si(SiH₃)(OH)₂–SiH₃", "ωB97M-V": 111.6, "PBE0-D3(BJ)": 110.9, "r²SCAN-D4": 106.7, "LC-ωPBE-D3(BJ)": 125.6, "CCSD(T)": 126.3, "ωB97M-V in C-PCM": 115.9}, {"member": "Si(SiH₃)F₂–SiH₃", "ωB97M-V": 107.1, "PBE0-D3(BJ)": 108.3, "r²SCAN-D4": 101.9, "LC-ωPBE-D3(BJ)": 123.3, "CCSD(T)": 121.4, "ωB97M-V in C-PCM": 120.3}], "agreement": {"margin": 4.0, "all methods": {"on_each_member's_sign": {"agree": 2, "disagree": 0}, "on_each_pair's_order": {"agree": 0, "disagree": 1}}, "PBE0-D3(BJ) against ωB97M-V": {"on_each_member's_sign": {"agree": 2, "disagree": 0}, "on_each_pair's_order": {"agree": 0, "disagree": 0, "too_close_to_tell": 1}, "mean_difference": 0.25, "mean_absolute_difference_as_percent_of_the_mean_size": 0.9, "mean_absolute_difference_in_changes_between_members_as_percent_of_their_mean_size": 42.2}, "r²SCAN-D4 against ωB97M-V": {"on_each_member's_sign": {"agree": 2, "disagree": 0}, "on_each_pair's_order": {"agree": 1, "disagree": 0}, "mean_difference": -5.05, "mean_absolute_difference_as_percent_of_the_mean_size": 4.6, "mean_absolute_difference_in_changes_between_members_as_percent_of_their_mean_size": 6.7}, "LC-ωPBE-D3(BJ) against ωB97M-V": {"on_each_member's_sign": {"agree": 2, "disagree": 0}, "on_each_pair's_order": {"agree": 0, "disagree": 0, "too_close_to_tell": 1}, "mean_difference": 15.1, "mean_absolute_difference_as_percent_of_the_mean_size": 13.8, "mean_absolute_difference_in_changes_between_members_as_percent_of_their_mean_size": 48.9}, "CCSD(T) against ωB97M-V": {"on_each_member's_sign": {"agree": 2, "disagree": 0}, "on_each_pair's_order": {"agree": 1, "disagree": 0}, "mean_difference": 14.5, "mean_absolute_difference_as_percent_of_the_mean_size": 13.3, "mean_absolute_difference_in_changes_between_members_as_percent_of_their_mean_size": 8.9}, "ωB97M-V in C-PCM against ωB97M-V": {"on_each_member's_sign": {"agree": 2, "disagree": 0}, "on_each_pair's_order": {"agree": 0, "disagree": 1}, "mean_difference": 8.75, "mean_absolute_difference_as_percent_of_the_mean_size": 8.0, "mean_absolute_difference_in_changes_between_members_as_percent_of_their_mean_size": 197.8}}}, {"quantity": "the free energy of the whole reaction with the neutral reagent, between separate molecules with no explicit water at 25 °C, in kJ/mol", "methods_and_checks": ["Each cluster is a free molecule, whose name gives the bond that breaks after a dash, or as atoms 1 and 2 of its SMILES, and one step's rate isn't a film's etch rate. The functionals' values are def2-TZVPD single points by PySCF 2.15.1, in SMD water unless another continuum is named, on B3LYP-D4's structures, which a learned potential proposed, and with B3LYP-D4's vibrations. Any CCSD(T) is Psi4 1.11's DLPNO, with MP2's correction to the basis limit and ωB97M-V's solvation. The separate reactants are the cluster alone, and the etchant with its waters, each at 1 mol/L but for water, which is pure.", "Against eight measured equilibria, ωB97M-V's net reactions are 28 kJ/mol (109%) too favourable for the four in which HF replaces a borate's OH, and 6 (47%) off on average for the rest."], "members": [{"member": "Si(SiH₃)(OH)₂–SiH₃", "ωB97M-V": -127.6, "PBE0-D3(BJ)": -106.6, "r²SCAN-D4": -122.2, "LC-ωPBE-D3(BJ)": -113.1, "CCSD(T)": -122.5, "ωB97M-V in C-PCM": -131.7}, {"member": "Si(SiH₃)F₂–SiH₃", "ωB97M-V": -133.8, "PBE0-D3(BJ)": -112.8, "r²SCAN-D4": -127.5, "LC-ωPBE-D3(BJ)": -120.1, "CCSD(T)": -129.5, "ωB97M-V in C-PCM": -138.4}], "agreement": {"margin": 4.0, "all methods": {"on_each_member's_sign": {"agree": 2, "disagree": 0}, "on_each_pair's_order": {"agree": 1, "disagree": 0}}, "PBE0-D3(BJ) against ωB97M-V": {"on_each_member's_sign": {"agree": 2, "disagree": 0}, "on_each_pair's_order": {"agree": 1, "disagree": 0}, "mean_difference": 21.0, "mean_absolute_difference_as_percent_of_the_mean_size": 16.1, "mean_absolute_difference_in_changes_between_members_as_percent_of_their_mean_size": 0.0}, "r²SCAN-D4 against ωB97M-V": {"on_each_member's_sign": {"agree": 2, "disagree": 0}, "on_each_pair's_order": {"agree": 1, "disagree": 0}, "mean_difference": 5.85, "mean_absolute_difference_as_percent_of_the_mean_size": 4.5, "mean_absolute_difference_in_changes_between_members_as_percent_of_their_mean_size": 14.5}, "LC-ωPBE-D3(BJ) against ωB97M-V": {"on_each_member's_sign": {"agree": 2, "disagree": 0}, "on_each_pair's_order": {"agree": 1, "disagree": 0}, "mean_difference": 14.1, "mean_absolute_difference_as_percent_of_the_mean_size": 10.8, "mean_absolute_difference_in_changes_between_members_as_percent_of_their_mean_size": 12.9}, "CCSD(T) against ωB97M-V": {"on_each_member's_sign": {"agree": 2, "disagree": 0}, "on_each_pair's_order": {"agree": 1, "disagree": 0}, "mean_difference": 4.7, "mean_absolute_difference_as_percent_of_the_mean_size": 3.6, "mean_absolute_difference_in_changes_between_members_as_percent_of_their_mean_size": 12.9}, "ωB97M-V in C-PCM against ωB97M-V": {"on_each_member's_sign": {"agree": 2, "disagree": 0}, "on_each_pair's_order": {"agree": 1, "disagree": 0}, "mean_difference": -4.35, "mean_absolute_difference_as_percent_of_the_mean_size": 3.3, "mean_absolute_difference_in_changes_between_members_as_percent_of_their_mean_size": 8.1}}}]}